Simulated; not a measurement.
{"layers_of": "hfac", "formula": "C5HO2F6", "series": "Only the coverage changes.", "abbreviations": {"hfac": "hexafluoroacetylacetonate, C5HO2F6"}, "face": "η₂-CuAl(001)", "about": "Part of a network of reactions for the thermal atomic layer deposition of CuAl on itself. The slab was cut from the crystal at rev-vdW-DF2's lattice (a = 12.064, b = 4.085, c = 6.914 Å), and is 11.3 Å thick, with its lowest 70% of atoms held and Al and Cu outermost. That cell is monoclinic, with β = 124.9°. In rev-vdW-DF2 it had the lowest surface energy of 43 endings of 6 low-index faces that aren't polar, each in its smallest cell, at chemical potentials midway between those of the film's equilibria with its two neighbouring solids. In rev-vdW-DF2's tests of this slab with Cl, CO and an adatom, a finer k-mesh than the energies' moved an energy of adsorption by up to 0.02 eV (1.6%), a wider cell (where the site was the same) by 0.01 eV (1.1%), and more held layers by 0.05 eV (3.6%), where the percentages are of those energies' mean size. The film is taken to be this form of the crystal, though it may grow in another, or be amorphous.", "method": "Plane-wave PAW DFT in our DFT code. rev-vdW-DF2 made the structures and vibrations, from starts that learned potentials proposed, and r²SCAN+rVV10, optB88-vdW and RPBE are single points on those structures. optB88-vdW is close kin to rev-vdW-DF2, so their agreement shows little. RPBE has no dispersion, so it binds large fragments too weakly, to the slab and to each other. A star marks what is adsorbed. Energies are electronic, with no zero-point energy unless they say so. PET-MAD ran with D3 dispersion. The slab is Al72Cu66, with its lowest 96 atoms held, in a cell of 1.48 nm² by 32.5 Å, with a dipole correction. Its k-mesh is 2×2 shifted for structures and 3×3 shifted for energies, which are extrapolated from a Gaussian smearing of 0.2 eV. Each energy had a search for lower electronic states. rev-vdW-DF2's also tested for a magnet, and the other methods have spin only where it found one. Each layer is the lowest that was found with every copy whole and touching the slab, and with no atom of the slab over about 1.8 Å from its site. It has to repeat with the cell, so an order that doesn't fit is missed. Copies may not come within bonding distance, of about 1.25 single bonds, except by metal, Si or B atoms, or as bare P. Nothing here tests a layer against breaking up, or against a compound of the film. The cell holds only a few copies, and some counts can't pack evenly in it. So where the binding jumps, and by how much, depends on the cell as well as on the ligand. ", "known_errors": ["Against 9 binding energies of H, O and small molecules on Ru, Rh and Ir, derived from measurements, the mean absolute error was 0.33 eV (29% of the mean size) in rev-vdW-DF2, 0.49 (43%) in r²SCAN+rVV10, 0.33 (29%) in optB88-vdW and 0.29 (25%) in RPBE. In rev-vdW-DF2, all of them were too strong. RPBE's error is mostly that of NH₃ and two alkanes, which it binds too weakly or not at all. In rev-vdW-DF2, 7 differences between them of over 0.2 eV (0.61 on average) were 25% off, and 100% had the right sign. So rev-vdW-DF2 missed our pass mark (0.2 eV and 25%, with differences under 50% off and 85% right in sign). Trends between faces are barely tested. No measured case had a halogen, a precursor or a large ligand, or was on Mo or a compound.", "Against the 7 densest layers seen in vacuum on Ru and Rh, the mean absolute error was 0.10 of a layer (17% of the mean size) in rev-vdW-DF2, 0.14 (23%) in r²SCAN+rVV10, 0.10 (17%) in optB88-vdW and 0.08 (14%) in RPBE. Ours end where one more molecule binds by under 30 kT, partly at assumed temperatures, and Cl's and Br's were 56% and 31% too dense in rev-vdW-DF2, though slow sticking may limit the measured ones. Against 2 measured falls of binding with coverage on Ru, the mean absolute error was 0.18 eV (41% of the mean size) in rev-vdW-DF2, 0.15 (34%) in r²SCAN+rVV10, 0.18 (40%) in optB88-vdW and 0.07 (16%) in RPBE. So rev-vdW-DF2 met our pass mark (20% in the layers, and 0.2 eV and 50% in the falls). No measured case was of a large ligand, or on Mo or a compound.", "For 42 random fragments and faces, a search twice as long from another seed differed by 0.010 eV a copy on average over 216 counts (4% of their mean change with coverage), and 0.24 at worst, where no atom of the slab had moved by over 0.8 Å. Where one had, it was 0.037 eV a copy on average over 69 counts (11% of their mean change with coverage), and 0.23 at worst.", "In 54 random cases with no spin in the narrower cells, VASP's r²SCAN+rVV10 gave the changes in a copy's mean energy with coverage within 0.011 eV of this program's on average (2.4% of their mean size), and 0.05 eV at worst."], "search": "At each count the learned potential PET-MAD began 96 to 112 relaxations, of ordered and random arrangements and of changes to the lowest. Another learned potential also ranked the lowest, with short anneals. DFT relaxed up to 5 of each count, and a lower one may exist.", "reaction": "2 H2O(g) + 5 CH4(g) + 6 HF(g) → hfac* + 14.5 H2(g)", "how_to_read": "A further copy's energy is the mean for those added since the row before. Structures have z from the clean slab's highest atom, and leave out H. Distances between copies leave out H.", "clean_face_in_rev-vdW-DF2": {"sides_Å": [[12.74, 0.0], [-3.93, 11.61]], "repeats_of_its_smallest_cell": 6, "work_function_eV": 4.1, "highest_atoms_Å": "Cu 5.43 1.84 -1.24; Cu 4.12 5.71 -1.24; Cu 11.80 1.84 -1.24; Cu 2.81 9.58 -1.24; Cu 10.49 5.71 -1.24; Cu 9.18 9.58 -1.24; Cu 1.22 0.41 -1.15; Cu -0.09 4.28 -1.15; Cu 7.58 0.41 -1.15; Cu -1.40 8.15 -1.15; Cu 6.27 4.28 -1.15; Cu 4.96 8.15 -1.15; Al 1.36 11.24 -0.17; Al 3.98 3.50 -0.17; Al 7.73 11.24 -0.17; Al 2.67 7.37 -0.17; Al 10.35 3.51 -0.17; Al 9.05 7.38 -0.16; Cu 3.32 1.12 -0.03; Cu 2.01 4.99 -0.03; Cu 9.69 1.12 -0.03; Cu 0.70 8.86 -0.03; Cu 8.38 5.00 -0.03; Cu 7.07 8.86 -0.03; Al -1.30 10.34 0.00; Al 1.32 2.60 0.00; Al 5.07 10.34 0.00; Al 0.01 6.47 0.00; Al 7.69 2.60 0.00; Al 6.38 6.47 0.00"}, "layers": [{"copies": 1, "per_nm²": 0.7, "each_further_copy_eV": {"rev-vdW-DF2": 6.69, "r²SCAN+rVV10": 7.36, "optB88-vdW": 6.11, "RPBE": 9.66, "range": "3.55 eV, 48% of their mean size (1.25 eV without RPBE)", "signs": "agree"}, "in_rev-vdW-DF2": {"copies_by_their_bonds": {"C to 1 Al; O to 1 Al (×2)": 1}, "bonds_to_the_slab_Å": {"C–Al": "2.13", "O–Al": "1.75 to 1.77"}, "mean_bader_charge_e": -2.42, "work_function_eV": 5.03, "largest_move_of_a_slab_atom_Å": 0.44, "structure_Å": "O 4.65 4.31 1.75; C 5.50 5.39 2.04; C 6.75 4.98 2.75; C 7.39 3.79 2.69; O 7.09 2.71 1.95; C 8.59 3.55 3.60; F 9.71 3.22 2.88; F 8.92 4.61 4.36; F 8.36 2.50 4.43; C 4.74 6.38 2.90; F 3.61 6.90 2.24; F 4.25 5.88 4.05; F 5.49 7.47 3.22"}}, {"copies": 3, "per_nm²": 2.0, "each_further_copy_eV": {"rev-vdW-DF2": 7.16, "r²SCAN+rVV10": 7.79, "optB88-vdW": 6.51, "RPBE": 10.2, "range": "3.69 eV, 47% of their mean size (1.28 eV without RPBE)", "signs": "agree"}, "mean_of_all_copies_eV": {"rev-vdW-DF2": 7.01, "r²SCAN+rVV10": 7.65, "optB88-vdW": 6.38, "RPBE": 10.02}, "in_rev-vdW-DF2": {"copies_by_their_bonds": {"C to 1 Al; O to 1 Al (×2)": 1, "O to 1 Al (×2)": 1, "C to 1 Al; F to 1 Al; O to 1 Al (×2)": 1}, "bonds_to_the_slab_Å": {"C–Al": "2.13", "F–Al": "2.06", "O–Al": "1.75 to 1.81"}, "to_the_nearest_other_copy_Å": "2.69 to 2.80", "mean_bader_charge_e": -1.97, "work_function_eV": 5.33, "largest_move_of_a_slab_atom_Å": 0.44, "structure_Å": "O 4.82 10.04 1.94; C 5.75 9.33 2.60; C 5.91 7.98 2.64; C 5.08 6.92 2.01; O 3.78 7.31 1.72; C 5.03 5.71 2.93; F 4.37 5.93 4.09; F 4.37 4.65 2.34; F 6.27 5.26 3.25; C 6.66 10.21 3.44; F 7.29 11.17 2.68; F 5.95 10.88 4.38; F 7.64 9.53 4.08; O 7.22 2.22 1.96; C 7.50 1.80 3.14; C 6.91 0.70 3.76; C 6.08 -0.20 3.10; O 5.78 -0.17 1.86; C 5.42 -1.36 3.87; F 5.80 -1.40 5.16; F 4.07 -1.22 3.83; F 5.73 -2.54 3.30; C 8.63 2.54 3.86; F 9.81 2.14 3.34; F 8.53 3.87 3.70; F 8.65 2.28 5.19; O -1.93 4.47 1.65; C -1.00 5.47 1.98; C 0.12 4.94 2.83; C 0.66 3.70 2.73; O 0.40 2.76 1.80; C 1.61 3.19 3.80; F 2.05 4.15 4.64; F 2.70 2.58 3.25; F 0.99 2.23 4.55; C -1.73 6.53 2.78; F -0.95 7.56 3.14; F -2.80 7.20 1.95; F -2.43 6.12 3.83"}}, {"copies": 4, "per_nm²": 2.7, "each_further_copy_eV": {"rev-vdW-DF2": 8.19, "r²SCAN+rVV10": 8.51, "optB88-vdW": 7.49, "RPBE": 11.82, "range": "4.33 eV, 48% of their mean size (1.02 eV without RPBE)", "signs": "agree"}, "mean_of_all_copies_eV": {"rev-vdW-DF2": 7.3, "r²SCAN+rVV10": 7.86, "optB88-vdW": 6.65, "RPBE": 10.47}, "in_rev-vdW-DF2": {"copies_by_their_bonds": {"O to 1 Al (×2)": 3, "C to 1 Al; O to 1 Al (×2)": 1}, "bonds_to_the_slab_Å": {"C–Al": "2.14", "O–Al": "1.75 to 1.84"}, "to_the_nearest_other_copy_Å": "2.62 to 2.63", "mean_bader_charge_e": -1.49, "work_function_eV": 4.98, "largest_move_of_a_slab_atom_Å": 0.54, "structure_Å": "O -2.02 3.67 2.17; C -1.67 3.35 3.36; C -0.56 2.63 3.79; C 0.53 2.27 3.01; O 0.60 2.44 1.75; C 1.78 1.75 3.72; F 1.48 1.00 4.80; F 2.55 1.01 2.90; F 2.52 2.80 4.15; C -2.57 3.94 4.47; F -2.51 5.29 4.46; F -3.87 3.61 4.29; F -2.22 3.52 5.70; O 3.13 7.91 1.95; C 3.54 8.18 3.13; C 4.70 7.70 3.74; C 5.66 6.90 3.16; O 5.67 6.46 1.95; C 6.82 6.46 4.07; F 6.44 5.44 4.87; F 7.87 6.06 3.32; F 7.24 7.46 4.88; C 2.62 9.07 4.01; F 1.37 9.11 3.51; F 2.57 8.58 5.27; F 3.05 10.33 4.12; O 5.95 0.31 1.65; C 6.73 1.43 1.94; C 7.99 1.12 2.66; C 8.74 0.00 2.60; O 8.55 -1.11 1.87; C 9.92 -0.12 3.54; F 9.96 -1.32 4.16; F 11.12 -0.01 2.87; F 9.94 0.82 4.52; C 5.90 2.40 2.77; F 4.72 2.79 2.12; F 5.49 1.91 3.96; F 6.57 3.55 3.01; O -2.75 7.43 1.66; C -2.44 8.08 2.73; C -1.36 7.78 3.54; C -0.42 6.79 3.25; O -0.23 6.19 2.12; C 0.50 6.30 4.39; F 0.19 5.05 4.79; F 1.79 6.25 3.97; F 0.42 7.09 5.47; C -3.35 9.25 3.09; F -4.63 8.98 2.74; F -3.32 9.57 4.40; F -2.98 10.37 2.39"}}, {"copies": 5, "per_nm²": 3.4, "each_further_copy_eV": {"rev-vdW-DF2": 10.71, "r²SCAN+rVV10": 10.99, "optB88-vdW": 9.96, "RPBE": 15.47, "range": "5.51 eV, 47% of their mean size (1.03 eV without RPBE)", "signs": "agree"}, "mean_of_all_copies_eV": {"rev-vdW-DF2": 7.98, "r²SCAN+rVV10": 8.49, "optB88-vdW": 7.31, "RPBE": 11.47}, "in_rev-vdW-DF2": {"copies_by_their_bonds": {"O to 1 Al (×2)": 5}, "bonds_to_the_slab_Å": {"O–Al": "1.78 to 1.91"}, "to_the_nearest_other_copy_Å": "2.39 to 2.49", "mean_bader_charge_e": -1.3, "work_function_eV": 4.98, "largest_move_of_a_slab_atom_Å": 0.55, "structure_Å": "O 10.83 3.43 2.15; C 11.02 3.82 3.36; C 11.72 4.92 3.83; C 12.27 5.92 3.05; O 12.25 5.95 1.76; C 12.93 7.09 3.76; F 12.54 7.21 5.04; F 14.29 7.00 3.77; F 12.61 8.22 3.10; C 10.24 3.10 4.47; F 9.23 2.39 3.95; F 10.99 2.26 5.23; F 9.73 4.01 5.33; O 8.66 11.93 1.54; C 8.55 11.98 2.83; C 9.16 12.93 3.64; C 9.87 14.02 3.22; O 10.00 14.49 2.01; C 10.75 14.69 4.27; F 12.03 14.55 3.86; F 10.50 16.01 4.44; F 10.64 14.13 5.50; C 7.44 11.20 3.44; F 7.32 9.94 2.94; F 7.50 11.13 4.77; F 6.29 11.85 3.10; O 9.75 7.73 1.65; C 9.45 7.79 2.91; C 9.76 8.84 3.75; C 10.42 10.02 3.37; O 10.79 10.33 2.17; C 11.01 10.72 4.62; F 11.88 9.89 5.24; F 11.64 11.88 4.37; F 10.04 10.96 5.55; C 8.58 6.68 3.44; F 8.89 5.49 2.88; F 8.64 6.57 4.78; F 7.28 6.93 3.10; O 2.31 11.98 1.56; C 2.25 11.84 2.84; C 2.48 12.82 3.76; C 2.77 14.14 3.44; O 3.08 14.62 2.29; C 2.63 15.06 4.68; F 3.44 14.63 5.68; F 2.90 16.34 4.43; F 1.38 14.97 5.18; C 1.59 10.57 3.32; F 2.16 9.44 2.84; F 1.52 10.48 4.65; F 0.35 10.61 2.80; O 3.50 7.61 1.45; C 4.13 7.17 2.46; C 4.77 7.97 3.38; C 4.73 9.36 3.33; O 4.58 10.12 2.31; C 4.71 9.90 4.80; F 5.80 9.45 5.47; F 4.62 11.22 4.93; F 3.64 9.35 5.45; C 4.05 5.69 2.78; F 5.07 4.99 2.19; F 4.12 5.47 4.09; F 2.90 5.16 2.30"}}], "denser_layers": "With 6 copies DFT's relaxations left no such layer: two copies came within bonding distance (6 starts). Beyond 4 in the cell further copies bind over 3.5 eV more weakly than a lone one in rev-vdW-DF2, so those rows are forced packings. A real layer may saturate well before that.", "lower_structures": ["In rev-vdW-DF2, with 1 in the cell, a start in which a copy broke up ended 1.19 eV a cell lower, so that layer is at best metastable.", "In rev-vdW-DF2, with 3 in the cell, a start in which a copy broke up ended 1.66 eV a cell lower, so that layer is at best metastable.", "In rev-vdW-DF2, with 5 in the cell, a start in which one of the slab's atoms left its site ended 0.42 eV a cell lower, so that layer is at best metastable."], "whether_the_methods_agree_on_further_copies": {"margin_eV": 0.05, "on_each_member's_sign": {"agree": 4, "disagree": 0}, "on_each_pair's_order": {"agree": 6, "disagree": 0}}, "notes_on_the_results": {"doubts": ["The layer of 2 has no energy. In DFT a copy broke up."]}, "run_times": ["a search for a fragment's layers with the learned potential PET-MAD (222 atoms): 7,589 s on 16 vCPUs (Intel Xeon).", "anneals by molecular dynamics, and relaxations with a learned potential, and not DFT, 6 runs (152 to 222 atoms): 107 to 168 s each on one shared H100.", "relaxations with a learned potential, and not DFT, 6 runs (152 to 222 atoms): 2 to 8 s each on one shared H100.", "rev-vdW-DF2 relaxation of a slab in our DFT code, 32 runs (138 to 222 atoms): 83 to 2,787 s each on 16 vCPUs (AMD EPYC, Intel Xeon).", "a run of our DFT code that needed more memory, 3 runs (152 to 194 atoms): 437 to 1,352 s each on 16 vCPUs (Intel Xeon).", "rev-vdW-DF2 single point on a slab in our DFT code, with a search for lower electronic states, 4 runs (152 to 208 atoms): 415 to 2,122 s each on 32 vCPUs (AMD EPYC, Intel Xeon).", "r²SCAN+rVV10 single point on a slab in our DFT code, with a search for lower electronic states, 4 runs (138 to 194 atoms): 339 to 933 s each on 16 vCPUs (AMD EPYC, Intel Xeon).", "optB88-vdW single point on a slab in our DFT code, with a search for lower electronic states, 4 runs (138 to 194 atoms): 141 to 172 s each on 16 vCPUs (AMD EPYC).", "RPBE single point on a slab in our DFT code, with a search for lower electronic states, 4 runs (138 to 194 atoms): 107 to 268 s each on 16 vCPUs (AMD EPYC, Intel Xeon).", "rev-vdW-DF2 single point on a slab in our DFT code, with a search for lower electronic states, 2 runs (138 atoms): 90 to 784 s each on 16 vCPUs (AMD EPYC).", "r²SCAN+rVV10 single point on a slab in our DFT code, with a search for lower electronic states (208 atoms): 300 s on 32 vCPUs (AMD EPYC).", "optB88-vdW single point on a slab in our DFT code, with a search for lower electronic states (208 atoms): 82 s on 32 vCPUs (AMD EPYC).", "RPBE single point on a slab in our DFT code, with a search for lower electronic states (208 atoms): 63 s on 32 vCPUs (AMD EPYC)."]}